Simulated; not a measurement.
{"formula": "K2RuBr4Cl2", "space_group": "C2/m", "property": "Bader charges", "method": {"name": "r²SCAN+rVV10, with Bader's analysis of the density", "program": "our DFT code", "known_error": "In our tests on over 100 crystals, our DFT code's and VASP's mean charges of an element differed by 0.01 e in the median, and by about 0.3 e at most, in perchlorates, where our DFT code's match a calculation with all the electrons."}, "notes": ["A Bader charge is not an oxidation state: in a salt it's usually smaller, and in an alloy it also counts how the atoms share the space.", "Our own script averages the atoms' charges, and gives any maximum of the density on a bond between two like atoms of a non-metal or metalloid to those atoms.", "The remaining notes are on the crystal's structure and ground state.", "Without a U, the gap in r²SCAN+rVV10 of a compound with moments on an open d shell can be several times too narrow.", "r²SCAN+rVV10 can choose the wrong magnetic order, or give one to a crystal that really has none."], "caution": "The crystal's structure or ground state is in some doubt; see the notes after the results.", "values": {"mean_charges_e": {"K": 0.87, "Ru": 1.22, "Br": -0.49, "Cl": -0.5}, "mean_basin_volumes_Å3": {"K": 21.5, "Ru": 13.4, "Br": 34.5, "Cl": 28.6}}, "structure": {"cell": {"a": 11.782, "b": 7.32, "c": 7.449, "beta": 128.46}, "sites": [["K", "4i", 0.249, 0, 0.7232], ["Ru", "2a", 0, 0, 0], ["Br", "8j", 0.0272, 0.241, 0.79], ["Cl", "4i", 0.2466, 0, 0.2874]], "relaxed_in": "r²SCAN+rVV10", "starting_structure": "a calculated one from the Alexandria database"}, "ground_state": {"method": "r²SCAN+rVV10", "program": "our DFT code", "energy_above_hull_meV_per_atom": 0, "magnetic_order": "antiferromagnetic"}, "notes_on_the_results": {"notes": ["The remaining notes are on the crystal's structure and ground state.", "The ground state leaves out spin–orbit coupling, which is strong on Ru, and can change or remove the moments, and with them the order and any gap."]}, "run_times": {"this_property": ["Our DFT code, r²SCAN+rVV10 single point with Bader charges (18 atoms, 72 k-points, spin-polarised): 20 s on 16 vCPUs (AMD EPYC)."]}}